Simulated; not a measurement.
{"formula": "TiFeIrAl", "space_group": "F-43m", "property": "elastic stiffness", "method": {"name": "r²SCAN, from the stresses under strains of about 1% with the atoms relaxed, at 0 K", "program": "dft", "known_error": "In our tests of r²SCAN on semiconductors and insulators without moments, the bulk modulus was typically 6% from the measured one (167 crystals), and the shear modulus 4%, mostly too high (57)."}, "notes": ["The constants are the independent ones, in Voigt's notation.", "The first three moduli are a polycrystal's, as Hill's means of Reuss's and Voigt's bounds, and they give the sound speeds and the Debye temperature. The hydrostatic bulk modulus is a single crystal's, in the limit of zero pressure. The minimum conductivity is Cahill's estimate of what vibrations alone would carry in the same solid fully disordered, at high temperature, and isn't the crystal's.", "An elastically stable crystal can still have unstable vibrations.", "The values leave out spin–orbit coupling.", "The remaining notes are on the crystal's structure and ground state.", "In an intermetallic compound, boride, carbide or silicide of a transition metal, the gap in r²SCAN can be too wide as well as too narrow."], "structure": {"cell": {"a": 5.946}, "sites": [["Ti", "4a", 0, 0, 0], ["Fe", "4c", 0.25, 0.25, 0.25], ["Ir", "4d", 0.75, 0.75, 0.75], ["Al", "4b", 0.5, 0.5, 0.5]], "relaxed_in": "r²SCAN", "starting_structure": "a calculated one from the Open Quantum Materials Database"}, "values": {"bulk_modulus_GPa": 231, "shear_modulus_GPa": 145, "young_modulus_GPa": 359, "poisson_ratio": 0.24, "elastically_stable": true, "elastic_constants_GPa": {"C11": 414, "C12": 139, "C44": 150}, "density_g_per_cm3": 10.2, "hydrostatic_bulk_modulus_GPa": 231, "bulk_modulus_bounds_GPa": [231, 231], "shear_modulus_bounds_GPa": [145, 145], "universal_anisotropy_index": 0.01, "bulk_over_shear_modulus": 1.59, "young_moduli_along_x_y_z_GPa": [345, 345, 345], "linear_compressibilities_along_x_y_z_per_TPa": [1.45, 1.45, 1.45], "longitudinal_sound_speed_km_per_s": 6.44, "transverse_sound_speed_km_per_s": 3.77, "mean_sound_speed_km_per_s": 4.18, "debye_temperature_K": 527, "minimum_lattice_thermal_conductivity_W_per_m_K": 1.4}, "ground_state": {"method": "r²SCAN", "program": "dft", "energy_above_hull_meV_per_atom": 0, "magnetic_order": "none"}, "run_times": {"this_property": ["r²SCAN relaxation in a fixed cell for the elastic constants, 2 runs (4 atoms, 1,024 k-points, 4 steps): 23 to 28 s each on 4 vCPUs (AMD EPYC)."]}}